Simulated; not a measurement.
{"series": "Responses to fields and strains: Fluorite oxides with 1 Ca on cation sites and 2 Ta on cation sites, in a cell of 32 formula units, stress-free", "what_changes": "the host", "about": "These values are gathered from the members' own records, and the series may have further members that aren't given here. A pair of members is compared in the methods that have both. The methods disagree on it if two put it in opposite orders, each by more than any stated margin, and it's otherwise too close to tell if one is within that margin. Signs are counted likewise. A percentage is null where the mean size is within the margin. Agreement between methods doesn't show that they're right.", "quantities": [{"quantity": "the polar phase's mean static permittivity", "methods_and_checks": ["DFT, for one domain at 0 K, from structures that the learned potential PET-MAD proposed. Each functional has its own relaxations. Against measurements, the static permittivity of stress-free cells in r²SCAN+rVV10 had errors of −31 to +145% (8 values) in HfO2 and its alloys and −11 to +27% (6 values) in ZrO2 and its alloys."], "members": [{"member": "Hf0.5Zr0.5O2", "r²SCAN+rVV10": 23.4, "r²SCAN": 24.2, "PBEsol": 24.7, "LDA": 23.1, "HSE06": 23.3}, {"member": "HfO2", "r²SCAN+rVV10": 21.5, "r²SCAN": 22.3, "PBEsol": 22.8, "LDA": 21.6, "HSE06": 21.4}, {"member": "ZrO2", "r²SCAN+rVV10": 25.3, "r²SCAN": 26.2, "PBEsol": 26.6, "LDA": 24.7, "HSE06": 25.2}], "agreement": {"margin": 0.2, "all methods": {"on_each_member's_sign": {"agree": 3, "disagree": 0}, "on_each_pair's_order": {"agree": 3, "disagree": 0}}, "r²SCAN against r²SCAN+rVV10": {"on_each_member's_sign": {"agree": 3, "disagree": 0}, "on_each_pair's_order": {"agree": 3, "disagree": 0}, "mean_difference": 0.833, "mean_absolute_difference_as_percent_of_the_mean_size": 3.6, "mean_absolute_difference_in_changes_between_members_as_percent_of_their_mean_size": 2.6}, "PBEsol against r²SCAN+rVV10": {"on_each_member's_sign": {"agree": 3, "disagree": 0}, "on_each_pair's_order": {"agree": 3, "disagree": 0}, "mean_difference": 1.3, "mean_absolute_difference_as_percent_of_the_mean_size": 5.6, "mean_absolute_difference_in_changes_between_members_as_percent_of_their_mean_size": 0.0}, "LDA against r²SCAN+rVV10": {"on_each_member's_sign": {"agree": 3, "disagree": 0}, "on_each_pair's_order": {"agree": 3, "disagree": 0}, "mean_difference": -0.267, "mean_absolute_difference_as_percent_of_the_mean_size": 1.4, "mean_absolute_difference_in_changes_between_members_as_percent_of_their_mean_size": 18.4}, "HSE06 against r²SCAN+rVV10": {"on_each_member's_sign": {"agree": 3, "disagree": 0}, "on_each_pair's_order": {"agree": 3, "disagree": 0}, "mean_difference": -0.1, "mean_absolute_difference_as_percent_of_the_mean_size": 0.4, "mean_absolute_difference_in_changes_between_members_as_percent_of_their_mean_size": 0.0}}}, {"quantity": "the polar phase's e33, in C/m²", "methods_and_checks": ["DFT, for one domain at 0 K, from structures that the learned potential PET-MAD proposed. Each functional has its own relaxations. Signs are for an axis along the polarisation, as counted from the fluorite structure. This quantity wasn't checked against measurements in HfO2 or ZrO2."], "members": [{"member": "Hf0.5Zr0.5O2", "r²SCAN+rVV10": -1.47, "r²SCAN": -1.33, "PBEsol": -1.38, "LDA": -1.57, "HSE06": -1.31}, {"member": "HfO2", "r²SCAN+rVV10": -1.37, "r²SCAN": -1.25, "PBEsol": -1.3, "LDA": -1.44, "HSE06": -1.27}, {"member": "ZrO2", "r²SCAN+rVV10": -1.62, "r²SCAN": -1.45, "PBEsol": -1.5, "LDA": -1.72, "HSE06": -1.38}], "agreement": {"margin": 0.015, "all methods": {"on_each_member's_sign": {"agree": 3, "disagree": 0}, "on_each_pair's_order": {"agree": 3, "disagree": 0}}, "r²SCAN against r²SCAN+rVV10": {"on_each_member's_sign": {"agree": 3, "disagree": 0}, "on_each_pair's_order": {"agree": 3, "disagree": 0}, "mean_difference": 0.143, "mean_absolute_difference_as_percent_of_the_mean_size": 9.6, "mean_absolute_difference_in_changes_between_members_as_percent_of_their_mean_size": 20.0}, "PBEsol against r²SCAN+rVV10": {"on_each_member's_sign": {"agree": 3, "disagree": 0}, "on_each_pair's_order": {"agree": 3, "disagree": 0}, "mean_difference": 0.0933, "mean_absolute_difference_as_percent_of_the_mean_size": 6.3, "mean_absolute_difference_in_changes_between_members_as_percent_of_their_mean_size": 20.0}, "LDA against r²SCAN+rVV10": {"on_each_member's_sign": {"agree": 3, "disagree": 0}, "on_each_pair's_order": {"agree": 3, "disagree": 0}, "mean_difference": -0.09, "mean_absolute_difference_as_percent_of_the_mean_size": 6.1, "mean_absolute_difference_in_changes_between_members_as_percent_of_their_mean_size": 12.0}, "HSE06 against r²SCAN+rVV10": {"on_each_member's_sign": {"agree": 3, "disagree": 0}, "on_each_pair's_order": {"agree": 3, "disagree": 0}, "mean_difference": 0.167, "mean_absolute_difference_as_percent_of_the_mean_size": 11.2, "mean_absolute_difference_in_changes_between_members_as_percent_of_their_mean_size": 56.0}}}, {"quantity": "the polar phase's d33 with its plane clamped, in pm/V", "methods_and_checks": ["DFT, for one domain at 0 K, from structures that the learned potential PET-MAD proposed. Each functional has its own relaxations. Signs are for an axis along the polarisation, as counted from the fluorite structure. This quantity wasn't checked against measurements in HfO2 or ZrO2."], "members": [{"member": "Hf0.5Zr0.5O2", "r²SCAN+rVV10": -3.88, "r²SCAN": -3.47, "PBEsol": -3.78, "LDA": -4.15, "HSE06": -3.33}, {"member": "HfO2", "r²SCAN+rVV10": -3.46, "r²SCAN": -3.14, "PBEsol": -3.43, "LDA": -3.67, "HSE06": -3.15}, {"member": "ZrO2", "r²SCAN+rVV10": -4.41, "r²SCAN": -3.91, "PBEsol": -4.22, "LDA": -4.72, "HSE06": -3.58}], "agreement": {"margin": 0.05, "all methods": {"on_each_member's_sign": {"agree": 3, "disagree": 0}, "on_each_pair's_order": {"agree": 3, "disagree": 0}}, "r²SCAN against r²SCAN+rVV10": {"on_each_member's_sign": {"agree": 3, "disagree": 0}, "on_each_pair's_order": {"agree": 3, "disagree": 0}, "mean_difference": 0.41, "mean_absolute_difference_as_percent_of_the_mean_size": 10.5, "mean_absolute_difference_in_changes_between_members_as_percent_of_their_mean_size": 18.9}, "PBEsol against r²SCAN+rVV10": {"on_each_member's_sign": {"agree": 3, "disagree": 0}, "on_each_pair's_order": {"agree": 3, "disagree": 0}, "mean_difference": 0.107, "mean_absolute_difference_as_percent_of_the_mean_size": 2.7, "mean_absolute_difference_in_changes_between_members_as_percent_of_their_mean_size": 16.8}, "LDA against r²SCAN+rVV10": {"on_each_member's_sign": {"agree": 3, "disagree": 0}, "on_each_pair's_order": {"agree": 3, "disagree": 0}, "mean_difference": -0.263, "mean_absolute_difference_as_percent_of_the_mean_size": 6.7, "mean_absolute_difference_in_changes_between_members_as_percent_of_their_mean_size": 10.5}, "HSE06 against r²SCAN+rVV10": {"on_each_member's_sign": {"agree": 3, "disagree": 0}, "on_each_pair's_order": {"agree": 3, "disagree": 0}, "mean_difference": 0.563, "mean_absolute_difference_as_percent_of_the_mean_size": 14.4, "mean_absolute_difference_in_changes_between_members_as_percent_of_their_mean_size": 54.7}}}, {"quantity": "the tetragonal phase's mean static permittivity", "methods_and_checks": ["DFT, for one domain at 0 K, from structures that the learned potential PET-MAD proposed. Each functional has its own relaxations. Against measurements, the static permittivity of stress-free cells in r²SCAN+rVV10 had errors of −31 to +145% (8 values) in HfO2 and its alloys and −11 to +27% (6 values) in ZrO2 and its alloys."], "members": [{"member": "Hf0.5Zr0.5O2", "note": "In every method the tetragonal cell has distorted with the cell's own period, and only 38 to 45% of the Hf and Zr that could have eight bonds keep them. That can halve its permittivity.", "r²SCAN+rVV10": 30.8, "r²SCAN": 32.3, "PBEsol": 34.1, "LDA": 39.5, "HSE06": 31.7}, {"member": "HfO2", "note": "In every method the tetragonal cell has distorted with the cell's own period, and only 34 to 38% of the Hf and Zr that could have eight bonds keep them. That can halve its permittivity.", "r²SCAN+rVV10": 28.1, "r²SCAN": 28.9, "PBEsol": 30.1, "LDA": 28.6, "HSE06": 28.1}, {"member": "ZrO2", "r²SCAN+rVV10": 50.4, "r²SCAN": 55.8, "PBEsol": 52.6, "LDA": 40.9, "HSE06": 46.1}], "agreement": {"margin": 0.4, "all methods": {"on_each_member's_sign": {"agree": 3, "disagree": 0}, "on_each_pair's_order": {"agree": 3, "disagree": 0}}, "r²SCAN against r²SCAN+rVV10": {"on_each_member's_sign": {"agree": 3, "disagree": 0}, "on_each_pair's_order": {"agree": 3, "disagree": 0}, "mean_difference": 2.57, "mean_absolute_difference_as_percent_of_the_mean_size": 7.0, "mean_absolute_difference_in_changes_between_members_as_percent_of_their_mean_size": 20.6}, "PBEsol against r²SCAN+rVV10": {"on_each_member's_sign": {"agree": 3, "disagree": 0}, "on_each_pair's_order": {"agree": 3, "disagree": 0}, "mean_difference": 2.5, "mean_absolute_difference_as_percent_of_the_mean_size": 6.9, "mean_absolute_difference_in_changes_between_members_as_percent_of_their_mean_size": 5.8}, "LDA against r²SCAN+rVV10": {"on_each_member's_sign": {"agree": 3, "disagree": 0}, "on_each_pair's_order": {"agree": 3, "disagree": 0}, "mean_difference": -0.1, "mean_absolute_difference_as_percent_of_the_mean_size": 17.1, "mean_absolute_difference_in_changes_between_members_as_percent_of_their_mean_size": 81.6}, "HSE06 against r²SCAN+rVV10": {"on_each_member's_sign": {"agree": 3, "disagree": 0}, "on_each_pair's_order": {"agree": 3, "disagree": 0}, "mean_difference": -1.13, "mean_absolute_difference_as_percent_of_the_mean_size": 4.8, "mean_absolute_difference_in_changes_between_members_as_percent_of_their_mean_size": 23.3}}}, {"quantity": "the monoclinic phase's mean static permittivity", "methods_and_checks": ["DFT, for one domain at 0 K, from structures that the learned potential PET-MAD proposed. Each functional has its own relaxations. Against measurements, the static permittivity of stress-free cells in r²SCAN+rVV10 had errors of −31 to +145% (8 values) in HfO2 and its alloys and −11 to +27% (6 values) in ZrO2 and its alloys."], "members": [{"member": "Hf0.5Zr0.5O2", "r²SCAN+rVV10": 19.0, "r²SCAN": 19.4, "PBEsol": 19.9, "LDA": 18.9, "HSE06": 18.6}, {"member": "HfO2", "r²SCAN+rVV10": 17.8, "r²SCAN": 18.2, "PBEsol": 18.8, "LDA": 17.9, "HSE06": 17.5}, {"member": "ZrO2", "r²SCAN+rVV10": 20.2, "r²SCAN": 20.5, "PBEsol": 21.0, "LDA": 19.8, "HSE06": 19.7}], "agreement": {"margin": 0.2, "all methods": {"on_each_member's_sign": {"agree": 3, "disagree": 0}, "on_each_pair's_order": {"agree": 3, "disagree": 0}}, "r²SCAN against r²SCAN+rVV10": {"on_each_member's_sign": {"agree": 3, "disagree": 0}, "on_each_pair's_order": {"agree": 3, "disagree": 0}, "mean_difference": 0.367, "mean_absolute_difference_as_percent_of_the_mean_size": 1.9, "mean_absolute_difference_in_changes_between_members_as_percent_of_their_mean_size": 4.2}, "PBEsol against r²SCAN+rVV10": {"on_each_member's_sign": {"agree": 3, "disagree": 0}, "on_each_pair's_order": {"agree": 3, "disagree": 0}, "mean_difference": 0.9, "mean_absolute_difference_as_percent_of_the_mean_size": 4.7, "mean_absolute_difference_in_changes_between_members_as_percent_of_their_mean_size": 8.3}, "LDA against r²SCAN+rVV10": {"on_each_member's_sign": {"agree": 3, "disagree": 0}, "on_each_pair's_order": {"agree": 3, "disagree": 0}, "mean_difference": -0.133, "mean_absolute_difference_as_percent_of_the_mean_size": 1.1, "mean_absolute_difference_in_changes_between_members_as_percent_of_their_mean_size": 20.8}, "HSE06 against r²SCAN+rVV10": {"on_each_member's_sign": {"agree": 3, "disagree": 0}, "on_each_pair's_order": {"agree": 3, "disagree": 0}, "mean_difference": -0.4, "mean_absolute_difference_as_percent_of_the_mean_size": 2.1, "mean_absolute_difference_in_changes_between_members_as_percent_of_their_mean_size": 8.3}}}]}